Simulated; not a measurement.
{"formula": "Cs2PtVS4", "space_group": "Fddd", "property": "Bader charges", "method": {"name": "r²SCAN+rVV10, with Bader's analysis of the density", "program": "our DFT code", "known_error": "In our tests on over 100 crystals, our DFT code's and VASP's mean charges of an element differed by 0.01 e in the median, and by about 0.3 e at most, in perchlorates, where our DFT code's match a calculation with all the electrons."}, "notes": ["A Bader charge is not an oxidation state: in a salt it's usually smaller, and in an alloy it also counts how the atoms share the space.", "Our own script averages the atoms' charges, and gives any maximum of the density on a bond between two like atoms of a non-metal or metalloid to those atoms.", "The values leave out spin–orbit coupling.", "The remaining notes are on the crystal's structure and ground state.", "r²SCAN+rVV10 can choose the wrong magnetic order, or give one to a crystal that really has none."], "caution": "The crystal's structure or ground state is in some doubt; see the notes after the results.", "structure": {"origin_choice": 2, "cell": {"a": 5.573, "b": 14.037, "c": 23.251}, "sites": [["Cs", "16g", 0.125, 0.125, 0.3007], ["Pt", "8a", 0.125, 0.125, 0.125], ["V", "8b", 0.125, 0.125, 0.625], ["S", "32h", 0.1003, 0.2796, 0.8235]], "relaxed_in": "r²SCAN+rVV10", "starting_structure": "a calculated one from the Alexandria database"}, "values": {"mean_charges_e": {"Cs": 0.82, "Pt": 0.01, "V": 1.54, "S": -0.8}, "mean_basin_volumes_Å3": {"Cs": 36.7, "Pt": 23.1, "V": 9.7, "S": 30.3}}, "ground_state": {"method": "r²SCAN+rVV10", "program": "our DFT code", "energy_above_hull_meV_per_atom": 101, "magnetic_order": "antiferromagnetic"}, "notes_on_the_results": {"notes": ["The remaining notes are on the crystal's structure and ground state.", "In r²SCAN+rVV10, a gap as narrow as this crystal's is often half the real one, or less."]}, "run_times": {"this_property": ["Our DFT code, r²SCAN+rVV10 single point with Bader charges (16 atoms, 225 k-points, spin-polarised): 2.4 min on 16 vCPUs (Intel Xeon)."]}}